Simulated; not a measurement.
{"formula": "HgCo(SCN)4", "space_group": "I-4", "property": "magnetic ordering temperature, exchange couplings and magnons", "method": {"name": "r²SCAN fit to collinear orders' energies, with a classical Monte Carlo", "program": "The DFT code and UppASD 6.0.2", "known_error": "On insulators in our tests, it came within a quarter of the measured ordering temperature for 8 of 17, and was mostly too high."}, "notes": ["These values belong to the calculated collinear order, which may well not be the real one, and another order would have others.", "The couplings are from the energies of collinear orders, with the relaxed crystal held. 6 runs were made, in cells of up to 28 atoms. The k-meshes have 16 to 25 points.", "The Curie–Weiss temperature is much rougher than an ordering temperature, and can have the wrong sign where couplings compete.", "With the same couplings, quantum spins S would have mean-field and Curie–Weiss temperatures (S + 1)/S times as large as these classical ones.", "The values leave out spin–orbit coupling.", "The remaining notes are on the crystal's structure and ground state.", "r²SCAN can choose the wrong magnetic order, or give one to a crystal that really has none."], "caution": "Some of these results are doubtful; see the notes after them.", "values": {"curie_temperature_K": null}, "structure": {"cell": {"a": 11.1, "c": 4.589}, "sites": [["Hg", "2a", 0, 0, 0], ["Co", "2c", 0, 0.5, 0.25], ["C", "8g", 0.0742, 0.2777, 0.8883], ["N", "8g", 0.0451, 0.3632, 0.0183], ["S", "8g", 0.1179, 0.16, 0.7018]], "relaxed_in": "r²SCAN", "starting_structure": "a calculated one from the Materials Project"}, "ground_state": {"method": "r²SCAN", "program": "dft", "energy_above_hull_meV_per_atom": 293, "magnetic_order": "ferromagnetic", "kind_of_order_is_decided_in_this_method": false}, "notes_on_the_results": {"notes": ["The fit is too poor for any of the figures below to be given as a value. Such a misfit comes from couplings of more than two spins, from orbitals that are filled differently in different orders, or from longer couplings than could be fitted.", "They are fitted to E = −Σ J e·e over pairs of unit vectors, so a positive J favours parallel spins. There are 2 couplings, out to 8.2 Å, which take in those of longer bonds. The fit misses the energies by 0.03 meV per spin, where those energies span 0.19 meV per spin. The spins are Co 3.0 μB, by the orders' net moments.", "The chief couplings in meV, each with the first atom's number of such neighbours: Co–Co −0.06 (2 at 4.59 Å), +0.02 (8 at 8.18 Å).", "All of one atom's couplings add up to: Co +0.01 meV.", "Cooled in UppASD, the model ends in a spiral with a period of about 11 Å, 0.07 meV per spin below this order. That gain is 94.3% of the cooled state's energy. In that state the Co–Co pairs at 4.59 Å that are parallel in this order have a mean cosine of −0.87, and the Co–Co pairs at 8.18 Å that are parallel in this order have a mean cosine of +0.26.", "In a classical Monte Carlo (UppASD) the cooled state orders at 0.20 K, against 0.53 K in mean field. That state isn't the collinear order that was calculated. The Curie–Weiss temperature is +0.03 K for these classical spins.", "The remaining notes are on the crystal's structure and ground state.", "The magnetic order is undecided, since the lowest states are too close to rank with confidence.", "The gap depends on the order: in r²SCAN and on the same k-points, another state, with opposed spins and no net moment, has a gap that is 0.13 eV wider.", "Without a U, the gap in r²SCAN of a compound with moments on an open d shell can be several times too narrow."]}, "run_times": {"this_property": ["r²SCAN single point, 4 runs (28 atoms, spin-polarised): from 10 s (25 k-points) to 18 s (18 k-points) on 16 vCPUs (AMD EPYC), summing to 52 s.", "r²SCAN single point, 2 runs (28 atoms, 16 k-points, spin-polarised): 26 to 31 s each on 4 vCPUs (AMD EPYC).", "UppASD, classical Heisenberg Monte Carlo temperature scan with the model's ground state (1 spin and 5 couplings per cell, supercells of some thousands of spins): 24 s on 16 vCPUs (AMD EPYC).", "Together these used 24 vCPU-minutes."]}}